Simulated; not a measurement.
{"formula": "Na3Ca3AlP4", "space_group": "P6_3mc", "property": "electric field gradients and quadrupole couplings", "method": {"name": "r²SCAN", "program": "dft", "known_error": "In our tests on 74 crystals, 83 quadrupole couplings of various elements lay typically 10% from the measured ones, and within 25% four times in five, though small ones can be far off."}, "notes": ["The gradients are for atoms at rest. Vzz is the tensor's principal value of largest size. A coupling is the size of eQVzz/h, for the isotope's tabulated quadrupole moment Q (Stone, IAEA, INDC(NDS)-0833, 2021). A site's number counts its element's sites in the structure's order.", "The remaining notes are on the crystal's structure and ground state.", "The gap in r²SCAN is typically 20 to 30% too narrow, by our tests."], "caution": "Some of these results are doubtful; see the notes after them.", "structure": {"cell": {"a": 9.158, "c": 7.025}, "sites": [["Na", "6c", 0.1357, 0.8643, 0], ["Ca", "6c", 0.474, 0.526, 0.3301], ["Al", "2b", "1/3", "2/3", 0.7096], ["P", "2b", "1/3", "2/3", 0.0546], ["P", "6c", 0.1919, 0.8081, 0.603]], "relaxed_in": "r²SCAN", "starting_structure": "a measured one from the Crystallography Open Database"}, "values": {"sites": {"Na": {"Vzz_1e21_V_per_m2": 1.28, "asymmetry": 0.94, "isotope": "23Na", "quadrupole_coupling_size_MHz": 3.21, "highest_NQR_line_MHz": 1.83}, "Ca": {"Vzz_1e21_V_per_m2": -1.29, "asymmetry": 0.66, "isotope": "43Ca", "quadrupole_coupling_size_MHz": 1.27, "highest_NQR_line_MHz": 0.261}, "Al": {"Vzz_1e21_V_per_m2": 0.89, "asymmetry": 0.0, "Vzz_axis": "along c (towards a neighbouring P)", "isotope": "27Al", "quadrupole_coupling_size_MHz": 3.16, "highest_NQR_line_MHz": 0.948}, "P1": {"Vzz_1e21_V_per_m2": 0.54, "asymmetry": 0.0}, "P2": {"Vzz_1e21_V_per_m2": 2.04, "asymmetry": 0.49}}}, "ground_state": {"method": "r²SCAN", "program": "dft", "energy_above_hull_meV_per_atom": 0, "magnetic_order": "none"}, "notes_on_the_results": {"notes": ["By Löwdin's projections, Al's p orbital along the axis of Vzz holds 0.66 electrons, and the two across it 0.67 each on average. These counts move charge from anions to cations, so they compare only between sites with like neighbours, and to about 0.03 electron. In our tests an imbalance of under 0.2 electron followed the gradient poorly.", "Where the asymmetry is near 1, Vzz's sign and axis say little."]}, "run_times": {"this_property": ["r²SCAN single point with electric field gradients (22 atoms, 96 k-points): 23 s on 4 vCPUs (AMD EPYC).", "r²SCAN single point (22 atoms, 96 k-points): 52 s on 4 vCPUs (AMD EPYC).", "Together these used 5.0 vCPU-minutes."]}}